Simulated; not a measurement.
{"formula": "LiScTeS4", "space_group": "Imma", "property": "spin–orbit splittings at the band edges", "method": {"name": "r²SCAN with spin–orbit coupling", "program": "dft", "known_error": "In our tests on 11 semiconductors with no atom heavier than tellurium, r²SCAN's split-off energies were typically 5% under the measured ones (in Carrier and Wei, arXiv:cond-mat/0403409), while its gaps are usually too narrow, and its spin splittings have had only one test against measurement (Sakano et al., arXiv:1205.3005)."}, "notes": ["The bands, and so the gap, were made self-consistent with spin–orbit coupling, with no atom moved.", "The crystal has an inversion, which with time reversal keeps every level twofold, so no band's spins are split.", "Coordinates of k are in the reciprocal axes of the conventional cell."], "caution": "The crystal's structure or ground state is in some doubt; see the notes after the results.", "structure": {"cell": {"a": 7.499, "b": 7.677, "c": 10.908}, "sites": [["Li", "4e", 0, 0.25, 0.6415], ["Sc", "4c", 0.25, 0.25, 0.25], ["Te", "4a", 0, 0, 0], ["S", "8h", 0, 0.0191, 0.2418], ["S", "8i", 0.2477, 0.25, 0.011]], "relaxed_in": "r²SCAN", "starting_structure": "a calculated one from the Alexandria database"}, "values": {"r²SCAN_gap_without_the_coupling_eV": 0.95, "r²SCAN_gap_with_the_coupling_eV": 0.89, "valence_top_at": "zone-boundary point k = (0, 0, 1)", "conduction_bottom_at": "zone-boundary point k = (0.5, 0, 0.5)", "valence_spin_splitting_meV": 0, "valence_spin_splitting_coefficient_α_eV_Å": 0, "conduction_spin_splitting_meV": 0, "conduction_spin_splitting_coefficient_α_eV_Å": 0}, "ground_state": {"method": "r²SCAN", "program": "dft", "energy_above_hull_meV_per_atom": 42, "magnetic_order": "none"}, "notes_on_the_results": {"notes": ["Without the coupling, neither edge is a threefold level that lies clear of the other bands, so no split-off energy is given.", "The remaining notes are on the crystal's structure and ground state.", "Without spin–orbit coupling, a narrow gap in r²SCAN of a compound of Sb, Te, Hg or Tl can be too wide as well as too narrow."]}, "run_times": {"this_property": ["r²SCAN+SOC single point with band energies (14 atoms, 3×3×3 k-mesh, with a search for the band edges over many further k-points): 20 s on 16 vCPUs (Intel Xeon)."]}}